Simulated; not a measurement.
{"material": "amorphous Ba₀.₇Zr₀.₃O₁.₃ on Si", "family": "amorphous insulators on silicon, germanium and other cubic channels", "design": {"channel": "Si", "host": "Ba", "guest": "Zr", "share": 0.3, "nitrogen": 0}, "what": "one cell of amorphous Ba₀.₇Zr₀.₃O₁.₃", "formula": "Ba28Zr12O52", "method": "Quenched from the melt with the learned potential PET-MAD, which also gave the vibrations, and relaxed with its cell in r²SCAN (our DFT code). The gap with vibrations is from one snapshot, so its difference from the gap at rest is noisy. A gap is at Γ. It passes over one filled level for every 20 anions, and up to as many empty ones that are spread over fewer than ten atoms. The optical permittivity is from r²SCAN in VASP.", "check_against_measurements": {"summary": "This method failed its check, against internal photoemission from one group on 12 channels and photoemission from seven groups on silicon. Between channels, a change in the insulator's conduction edge over the channel's valence edge was 0.68 eV off (root mean square), where 0.5 was allowed and predicting no change gives 0.70. A change of insulator was 0.69 eV off for electrons, against 0.64, and 0.87 for holes, against 0.92. Without silica, both were about twice as far off as predicting no change. Against internal photoemission, the conduction edges of insulators other than silica lay 0.5 eV too low on silicon, on average, and 0.5 eV too high on germanium. Barriers for holes were 0.7 eV too high on average, and Al₂O₃'s and HfO₂'s on silicon 0.9 to 2.3 eV too high. Nine of the alloy channels weren't compared, SiGe among them. The channel's gap, which the barrier for electrons subtracts, is unchecked, as are the density, the permittivity and the bonds.", "properties": {}}, "caveats": ["By our own rule, a cell is partly crystallised if its cations' strongest Bragg peak is over half a perfect crystal's. Glassy ones have 0.15 to 0.4 of it, and some lie between.", "The hybrid's gaps of these glasses can miss those of real films by about 2 eV either way. Silica's is 9.9 eV against a measured 8.9 (Afanas'ev and Stesmans, 2000)."], "quench_ps": 14.1, "partly_crystallised": false, "density_g_cm3": 4.856, "optical_permittivity_zz": 3.385, "gap_ev": {"r2scan": 2.887, "hse06": 3.73, "dielectric_dependent_pbe0": 4.819, "dielectric_dependent_pbe0_with_vibrations": 4.532}, "cations": {"Ba": {"anions_around": 5.393, "median_bond_angstrom": 2.703}, "Zr": {"anions_around": 4.75, "median_bond_angstrom": 2.017}}, "largest_force_left_ev_angstrom": 0.033, "structure_from_learned_potential": {"lattice_angstrom": [[12.528, 0.0, 0.0], [0.0, 12.528, 0.0], [0.0, 0.0, 12.528]], "sites_fractional": [["Ba", 0.0114, 0.3944, 0.5228], ["O", 0.5479, 0.3618, 0.5312], ["O", 0.5694, 0.0751, 0.3384], ["Ba", 0.1237, 0.735, 0.0451], ["Zr", 0.8016, 0.5524, 0.4999], ["O", 0.0725, 0.3614, 0.7436], ["Ba", 0.0522, 0.583, 0.7626], ["O", 0.2123, 0.9791, 0.6645], ["O", 0.3857, 0.2444, 0.067], ["O", 0.2261, 0.7366, 0.2104], ["Zr", 0.8517, 0.776, 0.9954], ["Ba", 0.626, 0.9895, 0.1517], ["Zr", 0.2316, 0.8261, 0.6399], ["O", 0.9869, 0.9026, 0.0001], ["Zr", 0.2242, 0.3514, 0.7037], ["Ba", 0.4756, 0.234, 0.8782], ["O", 0.1226, 0.7676, 0.7346], ["Ba", 0.4062, 0.0722, 0.6484], ["Ba", 0.5722, 0.5517, 0.9776], ["O", 0.1163, 0.307, 0.0434], ["O", 0.191, 0.794, 0.491], ["Ba", 0.6705, 0.2636, 0.3794], ["O", 0.4371, 0.4728, 0.1479], ["O", 0.3809, 0.6372, 0.9599], ["O", 0.8429, 0.6797, 0.3891], ["O", 0.6668, 0.2315, 0.7358], ["O", 0.3605, 0.5875, 0.3613], ["Ba", 0.5766, 0.7772, 0.618], ["Ba", 0.7637, 0.299, 0.0441], ["Ba", 0.6921, 0.0297, 0.7763], ["Ba", 0.4522, 0.8292, 0.8801], ["Zr", 0.8953, 0.0415, 0.0383], ["O", 0.7353, 0.8922, 0.2909], ["O", 0.8326, 0.4392, 0.4005], ["Ba", 0.3995, 0.572, 0.7498], ["O", 0.234, 0.487, 0.6286], ["O", 0.5893, 0.707, 0.809], ["Ba", 0.3131, 0.3645, 0.4238], ["Ba", 0.0386, 0.2779, 0.2403], ["Ba", 0.1687, 0.6189, 0.3684], ["O", 0.6509, 0.3675, 0.2076], ["O", 0.8819, 0.9991, 0.6693], ["O", 0.4635, 0.2698, 0.3008], ["Ba", 0.166, 0.0895, 0.4848], ["O", 0.5528, 0.8364, 0.4109], ["O", 0.5832, 0.991, 0.5938], ["O", 0.8871, 0.4093, 0.8913], ["O", 0.629, 0.6618, 0.2554], ["O", 0.0076, 0.0778, 0.1496], ["Ba", 0.766, 0.5938, 0.7977], ["Ba", 0.8958, 0.2581, 0.7545], ["Zr", 0.6936, 0.7553, 0.3666], ["O", 0.9042, 0.743, 0.847], ["O", 0.3621, 0.0321, 0.447], ["O", 0.9762, 0.1961, 0.5452], ["O", 0.9885, 0.9726, 0.4437], ["O", 0.7578, 0.0968, 0.4561], ["Ba", 0.2278, 0.1166, 0.105], ["Zr", 0.6309, 0.3693, 0.6642], ["Ba", 0.9377, 0.9005, 0.2576], ["Ba", 0.2822, 0.4358, 0.0113], ["Zr", 0.6425, 0.9775, 0.4489], ["O", 0.926, 0.5944, 0.5935], ["O", 0.7545, 0.6469, 0.0022], ["O", 0.7756, 0.1149, 0.1193], ["O", 0.7721, 0.9162, 0.0121], ["O", 0.7486, 0.8588, 0.5056], ["O", 0.4987, 0.0257, 0.8353], ["O", 0.3271, 0.3736, 0.8218], ["O", 0.9332, 0.7287, 0.1273], ["O", 0.5698, 0.4624, 0.7743], ["Ba", 0.3485, 0.8452, 0.362], ["Ba", 0.4093, 0.6677, 0.1724], ["Ba", 0.0202, 0.9356, 0.8042], ["Zr", 0.5008, 0.3315, 0.1485], ["O", 0.1271, 0.4098, 0.3686], ["O", 0.8993, 0.1194, 0.9034], ["O", 0.7675, 0.4418, 0.629], ["O", 0.248, 0.1733, 0.3017], ["O", 0.9298, 0.4112, 0.1275], ["O", 0.2653, 0.2423, 0.596], ["Ba", 0.5394, 0.5107, 0.3674], ["Ba", 0.9384, 0.7951, 0.5506], ["O", 0.3889, 0.0051, 0.2029], ["Ba", 0.819, 0.5667, 0.1994], ["Zr", 0.404, 0.1124, 0.3159], ["Zr", 0.8933, 0.0646, 0.5277], ["Zr", 0.0091, 0.4145, 0.9933], ["O", 0.378, 0.7846, 0.6875], ["O", 0.6585, 0.6289, 0.494], ["O", 0.0976, 0.5424, 0.9682], ["O", 0.5763, 0.3418, 0.0024]]}, "structure_after_r2scan": {"lattice_angstrom": [[12.681, -0.139, -0.305], [-0.139, 12.326, 0.226], [-0.305, 0.226, 12.64]], "sites_fractional": [["Ba", 0.0158, 0.3961, 0.5119], ["O", 0.5362, 0.3573, 0.5323], ["O", 0.5706, 0.0746, 0.335], ["Ba", 0.1263, 0.7382, 0.0466], ["Zr", 0.7997, 0.5478, 0.5093], ["O", 0.0683, 0.3421, 0.7207], ["Ba", 0.0618, 0.5714, 0.7607], ["O", 0.2338, 0.984, 0.662], ["O", 0.3921, 0.2386, 0.0769], ["O", 0.2319, 0.7426, 0.2095], ["Zr", 0.8592, 0.769, 0.0027], ["Ba", 0.6289, 0.9846, 0.1592], ["Zr", 0.2289, 0.8291, 0.6373], ["O", 0.9873, 0.9013, 0.0017], ["Zr", 0.2199, 0.3435, 0.6957], ["Ba", 0.4752, 0.2249, 0.8871], ["O", 0.1071, 0.7727, 0.7161], ["Ba", 0.4177, 0.0903, 0.6383], ["Ba", 0.5737, 0.5646, 0.9788], ["O", 0.1149, 0.3085, 0.0485], ["O", 0.1967, 0.8136, 0.4852], ["Ba", 0.6709, 0.2686, 0.3857], ["O", 0.4413, 0.4779, 0.1487], ["O", 0.3803, 0.6391, 0.9594], ["O", 0.8418, 0.6811, 0.3996], ["O", 0.6487, 0.2302, 0.7427], ["O", 0.365, 0.5928, 0.3609], ["Ba", 0.566, 0.7652, 0.6157], ["Ba", 0.7595, 0.307, 0.0404], ["Ba", 0.6918, 0.0273, 0.7642], ["Ba", 0.4487, 0.8327, 0.8701], ["Zr", 0.8902, 0.0358, 0.0418], ["O", 0.7394, 0.8986, 0.3098], ["O", 0.825, 0.4393, 0.4076], ["Ba", 0.3932, 0.5667, 0.7547], ["O", 0.2246, 0.4934, 0.6394], ["O", 0.5898, 0.7179, 0.8134], ["Ba", 0.3122, 0.3587, 0.4121], ["Ba", 0.034, 0.2668, 0.2536], ["Ba", 0.1766, 0.6258, 0.3685], ["O", 0.6583, 0.3682, 0.2062], ["O", 0.908, 0.0487, 0.6628], ["O", 0.4702, 0.2778, 0.3017], ["Ba", 0.172, 0.076, 0.4732], ["O", 0.5539, 0.8328, 0.4076], ["O", 0.5774, 0.9843, 0.5908], ["O", 0.8995, 0.4098, 0.8918], ["O", 0.6316, 0.6661, 0.2572], ["O", 0.0005, 0.0722, 0.1561], ["Ba", 0.7677, 0.5958, 0.7996], ["Ba", 0.8887, 0.258, 0.7575], ["Zr", 0.6933, 0.7536, 0.3751], ["O", 0.8932, 0.757, 0.8475], ["O", 0.37, 0.0422, 0.4423], ["O", 0.9887, 0.2016, 0.4645], ["O", 0.9818, 0.9602, 0.4461], ["O", 0.7543, 0.0997, 0.4682], ["Ba", 0.2174, 0.1197, 0.1058], ["Zr", 0.6208, 0.3702, 0.6656], ["Ba", 0.9366, 0.8825, 0.2622], ["Ba", 0.285, 0.4332, 0.0069], ["Zr", 0.6426, 0.975, 0.4525], ["O", 0.9219, 0.589, 0.6072], ["O", 0.7658, 0.6338, 0.0034], ["O", 0.7682, 0.1155, 0.1016], ["O", 0.7826, 0.8987, 0.0506], ["O", 0.7405, 0.8524, 0.5237], ["O", 0.5085, 0.0271, 0.832], ["O", 0.3199, 0.3563, 0.8207], ["O", 0.945, 0.7139, 0.1316], ["O", 0.5702, 0.4718, 0.7666], ["Ba", 0.3541, 0.8483, 0.3605], ["Ba", 0.4096, 0.6753, 0.1704], ["Ba", 0.0117, 0.938, 0.808], ["Zr", 0.506, 0.3365, 0.1484], ["O", 0.1289, 0.4205, 0.364], ["O", 0.8906, 0.1042, 0.8992], ["O", 0.7626, 0.4301, 0.6322], ["O", 0.2505, 0.1784, 0.2953], ["O", 0.9277, 0.408, 0.1352], ["O", 0.26, 0.2463, 0.5836], ["Ba", 0.5362, 0.509, 0.3669], ["Ba", 0.9312, 0.7951, 0.5661], ["O", 0.3816, 0.0039, 0.2046], ["Ba", 0.8158, 0.5569, 0.2129], ["Zr", 0.4074, 0.1176, 0.3082], ["Zr", 0.9033, 0.0754, 0.5093], ["Zr", 0.0098, 0.4201, 0.0079], ["O", 0.3687, 0.7701, 0.6868], ["O", 0.6586, 0.6228, 0.4982], ["O", 0.1042, 0.545, 0.9711], ["O", 0.5703, 0.3545, 0.0014]]}, "run_times": ["r²SCAN and HSE06 on the channel's crystal in our DFT code (8 atoms): 26 s on 16 vCPUs (Intel Xeon).", "melt, quench and vibrations of the glass with PET-MAD, 6 runs (92 atoms): 1,248 to 2,220 s each on 4 vCPUs (AMD EPYC, Intel Xeon).", "r²SCAN relaxation of the glass in our DFT code, 6 runs (92 atoms): 288 to 543 s each on 16 vCPUs (AMD EPYC, Intel Xeon).", "levels of the glass in our DFT code, once with HSE06 and twice with dielectric-dependent PBE0, 6 runs (92 atoms): 293 to 688 s each on 16 vCPUs (AMD EPYC, Intel Xeon).", "melt and quench of the insulator on the channel with PET-MAD, 10 runs (205 atoms): 508 to 1,392 s each on 16 vCPUs (AMD EPYC, Intel Xeon).", "r²SCAN relaxation of the stack in our DFT code, 10 runs (205 atoms): 138 to 370 s each on 16 vCPUs (AMD EPYC, Intel Xeon)."]}